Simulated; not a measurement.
{"material": "amorphous Ge₁₃Te₅₂S₃₅", "nominal_atomic_percent": {"Ge": 13.0, "S": 35.0, "Te": 52.0}, "how_its_cells_were_made": "A learned potential (a NEP) cooled 6 melts of about 100 atoms (starting temperature 1200 K) at 0.7 K/ps, under 0.3 GPa, and another, PET-MAD, annealed them. VASP, in r²SCAN+rVV10 without spin, then relaxed each glass's atoms and volume at 0 K. The melts were cooled under a load, which was chosen to bring six trial glasses near their measured densities. So fast a quench leaves more disorder than a real glass has, and the composition may really crystallise or unmix.", "cell": "Number 5 of 6. One cell's values scatter about the glass's.", "atoms_in_the_cell": {"Ge": 13, "S": 35, "Te": 52}, "structure": {"method": "A learned potential's quench, last relaxed in r²SCAN+rVV10 by our DFT code.", "cubic_cell_side_angstrom": 14.743, "positions_angstrom": {"Ge": [[1.38, 12.05, 3.97], [0.65, 10.66, 7.09], [9.63, 13.7, 9.1], [3.91, 0.31, 7.18], [14.24, 5.59, 4.63], [0.48, 9.37, 10.43], [4.3, 3.27, 5.46], [6.74, 14.68, 7.84], [9.6, 9.99, 5.8], [2.85, 11.75, 1.4], [0.59, 10.94, 13.69], [12.48, 10.33, 6.55], [2.77, 5.77, 5.87]], "S": [[10.58, 11.8, 9.93], [9.0, 10.57, 10.31], [6.52, 3.29, 5.3], [9.71, 13.84, 6.84], [3.26, 4.6, 3.98], [7.47, 4.14, 12.28], [12.13, 6.21, 4.92], [3.9, 4.43, 7.29], [3.44, 7.85, 5.75], [1.11, 8.89, 14.23], [1.91, 9.83, 8.73], [2.25, 12.42, 14.12], [10.88, 8.99, 7.36], [13.61, 11.79, 7.85], [11.2, 11.36, 5.02], [14.31, 3.55, 3.66], [5.35, 1.6, 8.36], [0.32, 0.95, 6.47], [5.34, 13.39, 6.69], [2.79, 13.42, 2.91], [2.29, 11.67, 5.97], [3.46, 2.2, 1.11], [14.27, 9.26, 5.75], [0.26, 11.35, 11.51], [7.48, 13.63, 9.65], [14.06, 12.84, 4.16], [10.71, 0.66, 9.97], [8.5, 0.77, 6.73], [0.63, 5.63, 6.57], [7.88, 11.08, 6.7], [13.38, 8.47, 9.66], [4.89, 10.9, 1.17], [8.16, 11.46, 12.05], [3.36, 1.28, 5.23], [1.43, 10.37, 2.46]], "Te": [[7.41, 13.43, 3.11], [9.12, 6.94, 13.71], [3.27, 6.2, 0.14], [0.63, 1.55, 0.62], [9.35, 12.29, 1.63], [10.74, 1.05, 3.76], [2.21, 3.72, 10.2], [11.03, 4.99, 14.12], [13.56, 14.35, 12.19], [7.34, 6.94, 7.28], [1.08, 3.16, 12.69], [4.65, 9.31, 12.62], [13.02, 0.87, 7.81], [2.0, 14.4, 8.85], [12.22, 8.62, 11.98], [4.92, 0.51, 12.05], [8.96, 0.71, 13.22], [13.36, 11.64, 0.54], [14.51, 0.46, 4.17], [10.51, 5.16, 10.08], [4.81, 7.53, 3.36], [11.78, 12.5, 13.2], [11.17, 14.46, 1.43], [0.66, 7.03, 2.84], [6.05, 9.46, 6.55], [9.12, 8.68, 3.58], [12.06, 3.2, 6.74], [8.95, 2.34, 10.96], [9.39, 3.26, 2.87], [13.26, 6.2, 12.81], [7.58, 6.57, 4.22], [13.04, 1.79, 13.78], [5.11, 5.14, 10.81], [5.3, 9.34, 9.98], [3.82, 3.59, 14.02], [6.67, 2.93, 2.88], [10.66, 9.07, 14.61], [6.99, 2.5, 14.09], [1.8, 7.73, 12.02], [3.72, 13.17, 10.55], [7.05, 7.2, 10.19], [2.88, 6.42, 9.57], [7.33, 9.76, 13.55], [8.62, 4.35, 8.32], [5.81, 0.18, 1.32], [5.51, 10.27, 3.48], [5.87, 6.92, 0.7], [0.35, 4.33, 1.46], [12.91, 8.09, 1.65], [12.87, 5.0, 8.62], [5.81, 13.27, 13.74], [11.61, 5.81, 2.46]]}}, "density": {"method": "The volume that VASP's r²SCAN+rVV10 gave after the learned potential's quench.", "known_error": "It was about 4% under the measured density in 32 chalcogenide glasses and films.", "g_per_cm3": 4.51}, "thermal_conductivity": {"method": "Calculated by the harmonic theory of Allen and Feldman, in r²SCAN+rVV10 without spin, by our plane-wave PAW DFT code. That relaxed the cell's atoms again at its volume, to 0.003 eV/Å, and found its force constants by perturbation theory, at 300 eV and Γ. They were interpolated to 4×4×4 wavevectors. The long-ranged forces of the Born charges are left out in this cell, where the filled and empty levels at that k-point, which may be a defect's, lie within 0.5 eV, and the levels there are smeared by 0.05 eV. A mode's diffusivity sums its couplings to the others by the heat flux, and we gave that sum's delta function a Gaussian's standard deviation of 0.38 meV, which is four spacings of the lower half of the modes. The modes have Bose–Einstein statistics, and the structure is frozen at every temperature. Anharmonicity, the long free paths of sound waves, any electrons' heat and a film's interfaces are left out.", "known_error": "It usually reads low, and it failed its check on changes. For about 35 chalcogenide glasses and films at room temperature, it gave a median of about 0.75 of the measured value, and 0.6 to 1.15 for eight in ten. Most bulk selenides read about 0.7, as did Ge₂Sb₂Te₅, the best-measured film, while one laboratory's films and two Te-rich glasses mostly read high. It followed the changes among bulk Ge–Ga–Se glasses, but among like tellurides it did worse than assuming none. Other temperatures are unchecked, and many such glasses soften or crystallise below 600 K.", "cautions": ["Some of these results are doubtful; see the notes after them."], "at_300_k_w_per_m_k": 0.125, "along_x_y_and_z_at_300_k_w_per_m_k": [0.132, 0.105, 0.139], "by_temperature_w_per_m_k": {"100 K": 0.116, "150 K": 0.121, "200 K": 0.123, "250 K": 0.124, "300 K": 0.125, "400 K": 0.126, "500 K": 0.126, "600 K": 0.127}, "notes_on_the_results": {"cautions": ["In this cell, some interpolated modes away from Γ are imaginary, and are left out."]}}, "run_times": ["r²SCAN+rVV10 relaxation, perturbation theory and Allen–Feldman sums in our DFT code (100 atoms): 898 s on 16 vCPUs (AMD EPYC)."]}